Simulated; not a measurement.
{"material": "VNi₃ on diamond(110)", "family": "contacts to diamond", "design": {"semiconductor": "diamond", "face": "(110)", "contact": "VNi3", "termination": null}, "name": "VNi₃ on diamond(110)", "semiconductor": "diamond", "semiconductor_face": "(110)", "contact": "VNi3", "contact_structure": "relaxed from COD 1537762", "contact_space_group": "I4/mmm", "spin": "none, so any magnetic order is left out", "terminating_element": null, "segregated_element": null, "method": "Periodic cells of alternating semiconductor and contact, each with two interfaces and its own orientation of the contact, which takes the strain. The learned potential PET-MAD chose each cell's endings and arrangement. Our DFT code then relaxed all but the semiconductor's middle in r²SCAN (PAW, 480 eV). A barrier joins r²SCAN's Fermi level to the bulk's HSE06 band edges through the electrostatic potential in that middle, with spin–orbit coupling in the valence edge. It and the interface energy are means of the cell's two interfaces. The interface energy is against the bulk semiconductor and the strained contact, whose strain energy is the learned potential's, at the chemical potentials given, which are in the middle of any range that is left free, and against the pure element for any added atoms. That with no reservoir has each cell at the potentials that favour it least, of those that the two crystals allow. A relaxation has settled once its forces are under 0.12 eV/Å and the next step promises under 0.03 eV, or once they are under 0.35 eV/Å and two steps have gained under 0.03 eV.", "check_against_measurements": {"summary": "This method failed its comparison with measurements on such contacts. Against published hole barriers of 38 contacts on bare or terminated diamond, it was 0.62 eV off (root mean square), and 0.31 eV too high on average. The difference between two contacts or terminations was 0.66 eV off, which ties with the 0.67 eV of predicting none. Compounds and interface energies are unchecked. That comparison came before terminated faces were made to keep their order, and a rerun of most of those cases was no better. The calculated gap is 5.30 eV, against a measured 5.47 (as quoted by Baumann and Nemanich, Journal of Applied Physics 83, 2072, 1998). So these values are this method's, and aren't known to be a real contact's.", "properties": {}}, "notes": ["every interface is clean and at 0 K; the search lets the outer 3 to 4 Å of each crystal mix, which for a reactive metal can take up most or all of the contact, as that may be only 11 Å thick", "the search is short and can miss the lowest arrangement, and the barriers have no image lowering or band bending", "the k-mesh is shifted to leave out the zone's centre, so states at a band's very edge aren't sampled; a negative barrier means that the Fermi level lies in the band, and its size is rough", "VASP supplied the band edges' small steps from the k-mesh to the true extrema, and the spin–orbit shift"], "electron_barrier_eV": 4.2, "hole_barrier_eV": 1.09, "hse06_band_gap_eV": 5.3, "interface_energy_J_per_m2": 4.0, "interface_energy_with_no_reservoir_J_per_m2": 4.15, "values_are": "means over the cells", "cells_without_a_result": 0, "barrier_standard_error_eV": 0.07, "barrier_standard_error_is": "from the 0.14 eV by which such a contact's cells usually scatter", "chemical_potentials_against_the_elements_eV": {"C": 0.0, "V": -0.45, "Ni": -0.15}, "cells": [{"contact_face": "(001)", "contact_strains_percent": [2.0, -3.8], "area_angstrom2": 35.9, "formula": "C120Ni39V15", "electron_barrier_eV": 4.11, "hole_barrier_eV": 1.19, "interface_energy_J_per_m2": 3.73, "rough_electron_barriers_at_the_semiconductors_upper_and_lower_faces_from_the_field_in_its_middle_eV": [4.19, 4.03], "k_mesh": [6, 4, 1], "largest_force_eV_per_angstrom": 0.243, "relaxation_settled": true, "thickest_mixed_layer_angstrom": 0.0, "contact_atoms": 54, "contact_atoms_over_3.6_angstrom_from_the_semiconductors": 39, "structure_from_the_learned_potential": {"lattice_angstrom": [[-5.035, 0.0, 0.0], [-2.518, -7.121, 0.0], [-1.218, -2.214, 35.54]], "species": ["Ni", "Ni", "Ni", "Ni", "Ni", "Ni", "Ni", "V", "V", "Ni", "V", "Ni", "C", "C", "C", "C", "C", "C", "C", "C", "C", "C", "C", "C", "C", "C", "C", "C", "C", "C", "C", "C", "C", "C", "C", "C", "C", "C", "C", "C", "C", "C", "C", "C", "C", "C", "C", "C", "C", "C", "C", "C", "C", "C", "C", "C", "C", "C", "C", "C", "C", "C", "C", "C", "C", "C", "C", "C", "C", "C", "C", "C", "C", "C", "C", "C", "C", "C", "C", "C", "C", "C", "C", "C", "C", "C", "C", "C", "C", "C", "C", "C", "C", "C", "C", "C", "C", "C", "C", "C", "C", "C", "C", "C", "C", "C", "C", "C", "C", "C", "C", "C", "C", "C", "C", "C", "C", "C", "C", "C", "C", "C", "C", "C", "C", "C", "C", "C", "C", "C", "C", "C", "Ni", "V", "Ni", "V", "V", "Ni", "Ni", "Ni", "Ni", "Ni", "Ni", "Ni", "V", "Ni", "V", "Ni", "V", "Ni", "Ni", "Ni", "Ni", "Ni", "Ni", "Ni", "V", "Ni", "V", "Ni", "V", "Ni", "Ni", "Ni", "Ni", "Ni", "Ni", "Ni", "V", "Ni", "V", "Ni", "V", "Ni"], "cartesian_positions_angstrom": [[-2.546, -0.57, -11.86], [-5.042, -0.58, -11.821], [-2.578, -2.935, -11.786], [-5.057, -5.292, -11.746], [-2.508, -5.286, -11.748], [-5.053, -2.917, -11.714], [-3.762, -6.552, -10.076], [-6.281, -6.576, -10.019], [-3.813, -4.121, -9.918], [-6.304, -4.065, -9.86], [-2.459, -1.732, -9.76], [-5.014, -1.543, -9.54], [-2.514, -3.52, -8.225], [-5.04, -3.536, -8.206], [-3.778, -2.656, -8.197], [-5.042, -7.123, -8.174], [-1.252, -2.635, -8.188], [-3.774, -6.289, -8.158], [0.012, 0.004, -8.152], [-6.283, -6.283, -8.097], [-3.774, -5.317, -6.966], [-2.51, -4.45, -6.963], [-5.026, -4.447, -6.957], [-2.528, -0.913, -6.912], [-6.285, -5.326, -6.944], [-3.78, -1.786, -6.908], [-1.257, -1.78, -6.914], [-5.034, -0.921, -6.914], [-2.518, 0.004, -5.672], [-3.783, -6.223, -5.678], [-5.038, -3.564, -5.679], [-2.524, -3.565, -5.68], [-3.778, -2.681, -5.667], [-6.289, -6.222, -5.663], [-2.52, -7.118, -5.679], [-1.266, -2.675, -5.664], [-2.524, -4.452, -4.418], [-1.259, -1.779, -4.412], [-5.034, -0.885, -4.408], [-6.298, -5.335, -4.407], [-3.782, -5.336, -4.41], [-5.04, -4.448, -4.413], [-2.515, -0.886, -4.422], [-3.774, -1.78, -4.41], [-5.036, -3.561, -3.147], [-6.294, -6.231, -3.147], [-2.518, -3.561, -3.147], [-3.777, -6.231, -3.147], [-2.518, 0.0, -3.147], [-3.777, -2.67, -3.147], [0.0, 0.0, -3.147], [-1.259, -2.67, -3.147], [-3.777, -1.78, -1.888], [-5.036, -4.451, -1.888], [-1.259, -1.78, -1.888], [-2.518, -4.451, -1.888], [-3.777, -5.341, -1.888], [-2.518, -0.89, -1.888], [-6.294, -5.341, -1.888], [-5.036, -0.89, -1.888], [-2.518, 0.0, -0.629], [-3.777, -2.67, -0.629], [0.0, 0.0, -0.629], [-1.259, -2.67, -0.629], [-2.518, -3.561, -0.629], [-3.777, -6.231, -0.629], [-5.036, -3.561, -0.629], [-6.294, -6.231, -0.629], [-3.777, -5.341, 0.629], [-2.518, -0.89, 0.629], [-6.294, -5.341, 0.629], [-5.036, -0.89, 0.629], [-1.259, -1.78, 0.629], [-2.518, -4.451, 0.629], [-3.777, -1.78, 0.629], [-5.036, -4.451, 0.629], [-2.518, -3.561, 1.888], [-3.777, -6.231, 1.888], [-5.036, -3.561, 1.888], [-6.294, -6.231, 1.888], [0.0, 0.0, 1.888], [-1.259, -2.67, 1.888], [-2.518, 0.0, 1.888], [-3.777, -2.67, 1.888], [-1.259, -1.78, 3.147], [-2.518, -4.451, 3.147], [-3.777, -1.78, 3.147], [-5.036, -4.451, 3.147], [-6.294, -5.341, 3.147], [-5.036, -0.89, 3.147], [-3.777, -5.341, 3.147], [-2.518, -0.89, 3.147], [-1.266, -2.673, 4.4], [-3.784, -2.674, 4.407], [-3.783, -6.234, 4.408], [-5.04, -7.115, 4.406], [-2.524, -3.56, 4.407], [-2.526, -7.116, 4.406], [-6.301, -6.236, 4.408], [-5.044, -3.558, 4.404], [-1.26, -1.781, 5.648], [-3.779, -1.779, 5.653], [-2.521, -4.46, 5.655], [-5.038, -0.89, 5.656], [-2.519, -0.892, 5.651], [-3.782, -5.338, 5.663], [-6.295, -5.338, 5.663], [-5.038, -4.451, 5.669], [-1.268, -2.677, 6.898], [-3.782, -2.679, 6.902], [-5.041, -7.109, 6.905], [-2.524, -3.576, 6.906], [-2.52, -7.109, 6.908], [-3.781, -6.22, 6.922], [-6.298, -6.217, 6.924], [-5.044, -3.563, 6.932], [-2.529, -0.9, 8.138], [-3.784, -1.771, 8.136], [-5.048, -0.915, 8.133], [-1.277, -1.774, 8.136], [-2.524, -4.456, 8.194], [-6.298, -5.324, 8.228], [-3.782, -5.326, 8.224], [-5.038, -4.445, 8.239], [-2.514, -3.507, 9.381], [-2.526, -0.044, 9.398], [-5.044, -0.066, 9.394], [-3.759, -2.628, 9.402], [-1.272, -2.624, 9.407], [-3.779, -6.32, 9.416], [-6.306, -6.318, 9.418], [-5.035, -3.454, 9.485], [-2.529, -1.531, 10.866], [-5.036, -1.704, 11.027], [-2.525, -6.239, 11.09], [-5.041, -6.273, 11.228], [-2.468, -3.901, 11.316], [-5.014, -4.026, 11.341], [-1.244, -0.416, 12.887], [-3.786, -0.415, 12.89], [-3.746, -2.742, 12.966], [-1.234, -2.742, 12.985], [-3.734, -5.16, 13.014], [-6.299, -5.163, 13.023], [-2.503, -1.565, 14.768], [-5.019, -6.355, 14.758], [-2.506, -6.368, 14.773], [-2.498, -3.947, 14.782], [-5.01, -3.957, 14.768], [-5.015, -1.579, 14.772], [-3.758, -0.401, 16.577], [-1.244, -0.402, 16.577], [-3.761, -5.15, 16.561], [-6.276, -5.15, 16.561], [-1.241, -2.773, 16.57], [-3.758, -2.773, 16.571], [-2.507, -3.963, 18.37], [-2.498, -1.587, 18.375], [-5.014, -1.59, 18.377], [-2.5, -6.337, 18.369], [-5.017, -6.335, 18.371], [-5.019, -3.962, 18.37], [-3.76, -2.775, 20.178], [-1.245, -2.775, 20.171], [-1.236, -0.4, 20.176], [-3.754, -0.402, 20.177], [-6.283, -5.153, 20.16], [-3.765, -5.154, 20.168], [-2.478, -6.336, 21.988], [-2.511, -3.983, 21.964], [-5.053, -3.978, 21.962], [-5.009, -1.581, 21.974], [-2.464, -1.576, 21.985], [-5.023, -6.334, 21.986]]}, "structure_relaxed_in_r2scan": {"lattice_angstrom": [[-5.035, 0.0, 0.0], [-2.518, -7.121, 0.0], [-1.119, -2.138, 35.528]], "species": ["Ni", "Ni", "Ni", "Ni", "Ni", "Ni", "Ni", "V", "V", "Ni", "V", "Ni", "C", "C", "C", "C", "C", "C", "C", "C", "C", "C", "C", "C", "C", "C", "C", "C", "C", "C", "C", "C", "C", "C", "C", "C", "C", "C", "C", "C", "C", "C", "C", "C", "C", "C", "C", "C", "C", "C", "C", "C", "C", "C", "C", "C", "C", "C", "C", "C", "C", "C", "C", "C", "C", "C", "C", "C", "C", "C", "C", "C", "C", "C", "C", "C", "C", "C", "C", "C", "C", "C", "C", "C", "C", "C", "C", "C", "C", "C", "C", "C", "C", "C", "C", "C", "C", "C", "C", "C", "C", "C", "C", "C", "C", "C", "C", "C", "C", "C", "C", "C", "C", "C", "C", "C", "C", "C", "C", "C", "C", "C", "C", "C", "C", "C", "C", "C", "C", "C", "C", "C", "Ni", "V", "Ni", "V", "V", "Ni", "Ni", "Ni", "Ni", "Ni", "Ni", "Ni", "V", "Ni", "V", "Ni", "V", "Ni", "Ni", "Ni", "Ni", "Ni", "Ni", "Ni", "V", "Ni", "V", "Ni", "V", "Ni", "Ni", "Ni", "Ni", "Ni", "Ni", "Ni", "V", "Ni", "V", "Ni", "V", "Ni"], "cartesian_positions_angstrom": [[-2.655, -0.65, -11.821], [-5.149, -0.645, -11.819], [-2.687, -3.002, -11.776], [-5.13, -5.356, -11.709], [-2.613, -5.356, -11.722], [-5.164, -2.988, -11.674], [-3.873, -6.672, -10.002], [-6.387, -6.599, -10.042], [-3.872, -4.152, -9.905], [-6.372, -4.213, -9.771], [-2.418, -1.839, -9.778], [-4.934, -1.565, -9.529], [-2.496, -3.522, -8.21], [-5.051, -3.553, -8.179], [-3.795, -2.668, -8.191], [-5.04, -7.1, -8.174], [-1.24, -2.643, -8.159], [-3.772, -6.282, -8.126], [0.001, 0.003, -8.126], [-6.295, -6.27, -8.097], [-3.774, -5.315, -6.951], [-2.514, -4.443, -6.944], [-5.035, -4.449, -6.937], [-2.518, -0.92, -6.932], [-6.293, -5.322, -6.93], [-3.776, -1.79, -6.911], [-1.256, -1.782, -6.905], [-5.032, -0.917, -6.906], [-2.516, 0.001, -5.672], [-3.774, -6.232, -5.674], [-5.032, -3.565, -5.663], [-2.514, -3.565, -5.665], [-3.77, -2.685, -5.66], [-6.292, -6.229, -5.662], [-2.515, -7.122, -5.66], [-1.256, -2.679, -5.659], [-2.515, -4.456, -4.405], [-1.257, -1.785, -4.407], [-5.032, -0.894, -4.399], [-6.292, -5.345, -4.405], [-3.774, -5.344, -4.41], [-5.033, -4.454, -4.406], [-2.514, -0.894, -4.404], [-3.772, -1.783, -4.408], [-5.036, -3.561, -3.147], [-6.294, -6.231, -3.147], [-2.518, -3.561, -3.147], [-3.777, -6.231, -3.147], [-2.518, 0.0, -3.147], [-3.777, -2.67, -3.147], [0.0, 0.0, -3.147], [-1.259, -2.67, -3.147], [-3.777, -1.78, -1.888], [-5.036, -4.451, -1.888], [-1.259, -1.78, -1.888], [-2.518, -4.451, -1.888], [-3.777, -5.341, -1.888], [-2.518, -0.89, -1.888], [-6.294, -5.341, -1.888], [-5.036, -0.89, -1.888], [-2.518, 0.0, -0.629], [-3.777, -2.67, -0.629], [0.0, 0.0, -0.629], [-1.259, -2.67, -0.629], [-2.518, -3.561, -0.629], [-3.777, -6.231, -0.629], [-5.036, -3.561, -0.629], [-6.294, -6.231, -0.629], [-3.777, -5.341, 0.629], [-2.518, -0.89, 0.629], [-6.294, -5.341, 0.629], [-5.036, -0.89, 0.629], [-1.259, -1.78, 0.629], [-2.518, -4.451, 0.629], [-3.777, -1.78, 0.629], [-5.036, -4.451, 0.629], [-2.518, -3.561, 1.888], [-3.777, -6.231, 1.888], [-5.036, -3.561, 1.888], [-6.294, -6.231, 1.888], [0.0, 0.0, 1.888], [-1.259, -2.67, 1.888], [-2.518, 0.0, 1.888], [-3.777, -2.67, 1.888], [-1.259, -1.78, 3.147], [-2.518, -4.451, 3.147], [-3.777, -1.78, 3.147], [-5.036, -4.451, 3.147], [-6.294, -5.341, 3.147], [-5.036, -0.89, 3.147], [-3.777, -5.341, 3.147], [-2.518, -0.89, 3.147], [-1.258, -2.674, 4.4], [-3.777, -2.673, 4.399], [-3.776, -6.232, 4.408], [-5.035, -7.121, 4.406], [-2.518, -3.562, 4.407], [-2.517, -7.121, 4.406], [-6.294, -6.232, 4.406], [-5.034, -3.562, 4.409], [-1.256, -1.788, 5.658], [-3.775, -1.791, 5.656], [-2.515, -4.458, 5.661], [-5.031, -0.893, 5.659], [-2.517, -0.895, 5.659], [-3.774, -5.34, 5.671], [-6.292, -5.34, 5.668], [-5.033, -4.455, 5.674], [-1.26, -2.685, 6.914], [-3.77, -2.684, 6.914], [-5.034, -7.107, 6.914], [-2.516, -3.577, 6.913], [-2.514, -7.11, 6.917], [-3.776, -6.221, 6.934], [-6.29, -6.218, 6.931], [-5.033, -3.568, 6.942], [-2.512, -0.893, 8.141], [-3.766, -1.77, 8.144], [-5.029, -0.92, 8.139], [-1.258, -1.769, 8.144], [-2.515, -4.459, 8.199], [-6.289, -5.332, 8.236], [-3.774, -5.334, 8.238], [-5.032, -4.446, 8.25], [-2.515, -3.503, 9.379], [-2.515, -0.05, 9.415], [-5.03, -0.076, 9.394], [-3.756, -2.626, 9.402], [-1.271, -2.627, 9.401], [-3.748, -6.32, 9.422], [-6.316, -6.318, 9.421], [-5.03, -3.459, 9.489], [-2.51, -1.53, 10.855], [-5.031, -1.683, 11.035], [-2.506, -6.191, 11.081], [-5.026, -6.286, 11.224], [-2.512, -3.93, 11.317], [-5.028, -4.027, 11.348], [-1.239, -0.405, 12.928], [-3.779, -0.406, 12.928], [-3.771, -2.741, 12.984], [-1.248, -2.739, 12.984], [-3.761, -5.156, 13.046], [-6.294, -5.157, 13.046], [-2.512, -1.57, 14.774], [-5.023, -6.348, 14.781], [-2.508, -6.358, 14.792], [-2.509, -3.944, 14.8], [-5.026, -3.953, 14.78], [-5.029, -1.581, 14.785], [-3.767, -0.401, 16.588], [-1.252, -0.401, 16.586], [-3.768, -5.146, 16.578], [-6.285, -5.146, 16.576], [-1.252, -2.769, 16.588], [-3.77, -2.769, 16.586], [-2.512, -3.96, 18.382], [-2.511, -1.586, 18.388], [-5.027, -1.585, 18.391], [-2.506, -6.334, 18.381], [-5.022, -6.334, 18.382], [-5.027, -3.96, 18.384], [-3.771, -2.774, 20.185], [-1.254, -2.773, 20.184], [-1.242, -0.397, 20.191], [-3.762, -0.397, 20.184], [-6.286, -5.149, 20.176], [-3.769, -5.152, 20.176], [-2.472, -6.333, 21.994], [-2.525, -3.977, 21.974], [-5.049, -3.972, 21.97], [-5.016, -1.568, 21.993], [-2.483, -1.578, 21.989], [-5.027, -6.336, 21.994]]}}, {"contact_face": "(110)", "contact_strains_percent": [2.0, -0.1], "area_angstrom2": 35.9, "formula": "C96Ni34V10", "electron_barrier_eV": 4.37, "hole_barrier_eV": 0.93, "interface_energy_J_per_m2": 3.96, "k_mesh": [6, 4, 1], "largest_force_eV_per_angstrom": 0.293, "relaxation_settled": true, "thickest_mixed_layer_angstrom": 0.0, "contact_atoms": 44, "contact_atoms_over_3.6_angstrom_from_the_semiconductors": 28, "structure_from_the_learned_potential": {"lattice_angstrom": [[5.035, 0.0, 0.0], [0.0, 7.121, 0.0], [-1.275, 1.773, 28.761]], "species": ["Ni", "Ni", "Ni", "Ni", "Ni", "Ni", "V", "V", "Ni", "Ni", "Ni", "Ni", "C", "C", "C", "C", "C", "C", "C", "C", "C", "C", "C", "C", "C", "C", "C", "C", "C", "C", "C", "C", "C", "C", "C", "C", "C", "C", "C", "C", "C", "C", "C", "C", "C", "C", "C", "C", "C", "C", "C", "C", "C", "C", "C", "C", "C", "C", "C", "C", "C", "C", "C", "C", "C", "C", "C", "C", "C", "C", "C", "C", "C", "C", "C", "C", "C", "C", "C", "C", "C", "C", "C", "C", "C", "C", "C", "C", "C", "C", "C", "C", "C", "C", "C", "C", "C", "C", "C", "C", "C", "C", "C", "C", "C", "C", "C", "C", "Ni", "Ni", "Ni", "Ni", "V", "V", "Ni", "Ni", "Ni", "Ni", "Ni", "Ni", "V", "V", "Ni", "Ni", "Ni", "Ni", "Ni", "Ni", "V", "V", "Ni", "Ni", "Ni", "Ni", "Ni", "Ni", "V", "V", "Ni", "Ni"], "cartesian_positions_angstrom": [[1.266, 3.802, -10.719], [3.783, 0.241, -10.72], [3.777, 3.803, -10.718], [1.26, 0.242, -10.719], [5.04, 5.584, -9.515], [2.522, 2.024, -9.515], [2.522, 5.572, -9.426], [5.039, 2.012, -9.426], [1.302, 3.877, -8.287], [3.739, 3.877, -8.286], [3.82, 0.316, -8.29], [1.221, 0.314, -8.29], [3.79, 5.361, -6.938], [1.274, 5.363, -6.937], [5.051, 2.65, -6.928], [1.272, 1.79, -6.944], [3.79, 1.795, -6.941], [2.532, 6.215, -6.929], [2.53, 2.666, -6.922], [5.05, 6.228, -6.924], [0.008, 3.567, -5.673], [2.527, 3.563, -5.667], [3.785, 4.448, -5.666], [2.524, 0.01, -5.671], [5.042, 0.004, -5.666], [1.268, 4.449, -5.664], [1.269, 0.893, -5.665], [3.779, 0.891, -5.666], [2.524, 2.672, -4.41], [3.781, 5.346, -4.41], [5.041, 2.671, -4.41], [5.04, 6.234, -4.405], [3.78, 1.785, -4.409], [1.265, 1.785, -4.408], [2.523, 6.237, -4.411], [1.266, 5.348, -4.405], [0.0, 0.0, -3.147], [3.777, 4.451, -3.147], [0.0, 3.561, -3.147], [3.777, 0.89, -3.147], [2.518, 0.0, -3.147], [1.259, 4.451, -3.147], [2.518, 3.561, -3.147], [1.259, 0.89, -3.147], [1.259, 1.78, -1.888], [0.0, 6.231, -1.888], [1.259, 5.341, -1.888], [0.0, 2.67, -1.888], [3.777, 1.78, -1.888], [2.518, 6.231, -1.888], [3.777, 5.341, -1.888], [2.518, 2.67, -1.888], [2.518, 3.561, -0.629], [1.259, 0.89, -0.629], [2.518, 0.0, -0.629], [1.259, 4.451, -0.629], [0.0, 3.561, -0.629], [3.777, 0.89, -0.629], [0.0, 0.0, -0.629], [3.777, 4.451, -0.629], [3.777, 5.341, 0.629], [2.518, 2.67, 0.629], [3.777, 1.78, 0.629], [2.518, 6.231, 0.629], [1.259, 5.341, 0.629], [0.0, 2.67, 0.629], [1.259, 1.78, 0.629], [0.0, 6.231, 0.629], [0.0, 0.0, 1.888], [3.777, 4.451, 1.888], [0.0, 3.561, 1.888], [3.777, 0.89, 1.888], [2.518, 0.0, 1.888], [1.259, 4.451, 1.888], [2.518, 3.561, 1.888], [1.259, 0.89, 1.888], [1.259, 1.78, 3.147], [0.0, 6.231, 3.147], [1.259, 5.341, 3.147], [0.0, 2.67, 3.147], [3.777, 1.78, 3.147], [2.518, 6.231, 3.147], [3.777, 5.341, 3.147], [2.518, 2.67, 3.147], [2.521, 3.562, 4.409], [5.039, 3.562, 4.405], [2.522, 0.001, 4.41], [1.263, 0.888, 4.414], [3.778, 0.892, 4.414], [1.261, 4.445, 4.4], [3.78, 4.447, 4.411], [5.036, 7.124, 4.407], [5.041, 2.663, 5.658], [2.521, 2.664, 5.664], [2.526, 6.224, 5.659], [1.265, 5.343, 5.657], [3.778, 1.785, 5.672], [1.265, 1.787, 5.673], [0.001, 6.224, 5.663], [3.778, 5.348, 5.666], [1.256, 4.441, 6.916], [3.776, 0.876, 6.922], [1.263, 0.865, 6.924], [3.778, 4.425, 6.919], [2.517, 0.01, 6.93], [2.516, 3.576, 6.932], [5.034, 3.57, 6.933], [5.038, 0.016, 6.935], [2.469, 5.652, 8.283], [2.549, 2.093, 8.283], [4.988, 2.09, 8.283], [0.031, 5.653, 8.283], [3.767, 3.784, 9.429], [1.249, 0.224, 9.431], [1.248, 3.796, 9.51], [3.766, 0.235, 9.51], [2.503, 5.575, 10.716], [5.021, 2.015, 10.716], [2.51, 2.014, 10.716], [5.027, 5.574, 10.716], [1.246, 3.797, 11.904], [3.764, 0.237, 11.904], [1.247, 0.236, 11.908], [3.764, 3.797, 11.908], [2.505, 2.016, 13.158], [5.023, 5.577, 13.158], [5.024, 2.016, 13.158], [2.507, 5.576, 13.158], [3.764, 3.796, 14.38], [1.246, 0.236, 14.38], [3.765, 0.236, 14.378], [1.248, 3.797, 14.378], [5.024, 2.017, 15.6], [2.506, 5.577, 15.6], [2.505, 2.016, 15.6], [5.023, 5.577, 15.6], [1.246, 3.798, 16.852], [3.763, 0.237, 16.852], [1.246, 0.236, 16.851], [3.764, 3.797, 16.851]]}, "structure_relaxed_in_r2scan": {"lattice_angstrom": [[5.035, 0.0, 0.0], [0.0, 7.121, 0.0], [-1.27, 1.769, 28.788]], "species": ["Ni", "Ni", "Ni", "Ni", "Ni", "Ni", "V", "V", "Ni", "Ni", "Ni", "Ni", "C", "C", "C", "C", "C", "C", "C", "C", "C", "C", "C", "C", "C", "C", "C", "C", "C", "C", "C", "C", "C", "C", "C", "C", "C", "C", "C", "C", "C", "C", "C", "C", "C", "C", "C", "C", "C", "C", "C", "C", "C", "C", "C", "C", "C", "C", "C", "C", "C", "C", "C", "C", "C", "C", "C", "C", "C", "C", "C", "C", "C", "C", "C", "C", "C", "C", "C", "C", "C", "C", "C", "C", "C", "C", "C", "C", "C", "C", "C", "C", "C", "C", "C", "C", "C", "C", "C", "C", "C", "C", "C", "C", "C", "C", "C", "C", "Ni", "Ni", "Ni", "Ni", "V", "V", "Ni", "Ni", "Ni", "Ni", "Ni", "Ni", "V", "V", "Ni", "Ni", "Ni", "Ni", "Ni", "Ni", "V", "V", "Ni", "Ni", "Ni", "Ni", "Ni", "Ni", "V", "V", "Ni", "Ni"], "cartesian_positions_angstrom": [[1.265, 3.826, -10.731], [3.783, 0.266, -10.731], [3.78, 3.826, -10.732], [1.262, 0.266, -10.731], [5.04, 5.602, -9.514], [2.523, 2.042, -9.514], [2.522, 5.614, -9.452], [5.04, 2.055, -9.451], [1.32, 3.886, -8.294], [3.725, 3.887, -8.294], [3.838, 0.325, -8.295], [1.207, 0.325, -8.295], [3.777, 5.362, -6.928], [1.266, 5.362, -6.929], [5.042, 2.649, -6.907], [1.259, 1.8, -6.931], [3.788, 1.802, -6.931], [2.522, 6.208, -6.91], [2.523, 2.655, -6.911], [5.04, 6.222, -6.911], [0.004, 3.58, -5.676], [2.523, 3.572, -5.669], [3.78, 4.45, -5.663], [2.526, 0.016, -5.681], [5.04, 0.013, -5.667], [1.265, 4.45, -5.665], [1.267, 0.888, -5.667], [3.782, 0.893, -5.666], [2.521, 2.673, -4.408], [3.778, 5.352, -4.404], [5.041, 2.673, -4.412], [5.041, 6.233, -4.407], [3.782, 1.788, -4.403], [1.263, 1.785, -4.405], [2.52, 6.238, -4.414], [1.265, 5.348, -4.405], [0.0, 0.0, -3.147], [3.777, 4.451, -3.147], [0.0, 3.561, -3.147], [3.777, 0.89, -3.147], [2.518, 0.0, -3.147], [1.259, 4.451, -3.147], [2.518, 3.561, -3.147], [1.259, 0.89, -3.147], [1.259, 1.78, -1.888], [0.0, 6.231, -1.888], [1.259, 5.341, -1.888], [0.0, 2.67, -1.888], [3.777, 1.78, -1.888], [2.518, 6.231, -1.888], [3.777, 5.341, -1.888], [2.518, 2.67, -1.888], [2.518, 3.561, -0.629], [1.259, 0.89, -0.629], [2.518, 0.0, -0.629], [1.259, 4.451, -0.629], [0.0, 3.561, -0.629], [3.777, 0.89, -0.629], [0.0, 0.0, -0.629], [3.777, 4.451, -0.629], [3.777, 5.341, 0.629], [2.518, 2.67, 0.629], [3.777, 1.78, 0.629], [2.518, 6.231, 0.629], [1.259, 5.341, 0.629], [0.0, 2.67, 0.629], [1.259, 1.78, 0.629], [0.0, 6.231, 0.629], [0.0, 0.0, 1.888], [3.777, 4.451, 1.888], [0.0, 3.561, 1.888], [3.777, 0.89, 1.888], [2.518, 0.0, 1.888], [1.259, 4.451, 1.888], [2.518, 3.561, 1.888], [1.259, 0.89, 1.888], [1.259, 1.78, 3.147], [0.0, 6.231, 3.147], [1.259, 5.341, 3.147], [0.0, 2.67, 3.147], [3.777, 1.78, 3.147], [2.518, 6.231, 3.147], [3.777, 5.341, 3.147], [2.518, 2.67, 3.147], [2.518, 3.559, 4.412], [5.034, 3.561, 4.41], [2.517, -0.002, 4.411], [1.261, 0.886, 4.406], [3.775, 0.886, 4.403], [1.259, 4.447, 4.402], [3.775, 4.448, 4.408], [5.036, 7.125, 4.406], [5.038, 2.66, 5.669], [2.52, 2.656, 5.668], [2.52, 6.216, 5.668], [1.259, 5.339, 5.667], [3.781, 1.781, 5.666], [1.26, 1.785, 5.674], [0.004, 6.222, 5.664], [3.782, 5.347, 5.677], [1.263, 4.431, 6.914], [3.778, 0.871, 6.912], [1.259, 0.862, 6.909], [3.778, 4.422, 6.909], [2.513, 0.015, 6.927], [2.525, 3.574, 6.928], [5.033, 3.577, 6.929], [5.041, 0.014, 6.928], [2.46, 5.66, 8.294], [2.573, 2.099, 8.294], [4.978, 2.101, 8.294], [0.056, 5.658, 8.294], [3.774, 3.827, 9.452], [1.257, 0.267, 9.45], [1.257, 3.814, 9.514], [3.775, 0.253, 9.513], [2.513, 5.598, 10.731], [5.031, 2.037, 10.731], [2.515, 2.037, 10.731], [5.033, 5.598, 10.73], [1.255, 3.82, 11.901], [3.773, 0.259, 11.901], [1.254, 0.254, 11.926], [3.772, 3.815, 11.926], [2.512, 2.037, 13.171], [5.03, 5.598, 13.171], [5.031, 2.037, 13.171], [2.514, 5.598, 13.171], [3.771, 3.82, 14.394], [1.253, 0.259, 14.393], [3.771, 0.258, 14.393], [1.253, 3.819, 14.393], [5.03, 2.037, 15.616], [2.513, 5.597, 15.616], [2.511, 2.036, 15.616], [5.028, 5.597, 15.616], [1.253, 3.818, 16.886], [3.77, 0.258, 16.886], [1.252, 0.252, 16.861], [3.77, 3.813, 16.861]]}}, {"contact_face": "(110)", "contact_strains_percent": [2.0, -0.1], "area_angstrom2": 53.8, "formula": "C145Ni48V18", "electron_barrier_eV": 4.08, "hole_barrier_eV": 1.22, "interface_energy_J_per_m2": 4.35, "rough_electron_barriers_at_the_semiconductors_upper_and_lower_faces_from_the_field_in_its_middle_eV": [4.13, 4.03], "k_mesh": [6, 2, 1], "largest_force_eV_per_angstrom": 0.258, "relaxation_settled": true, "thickest_mixed_layer_angstrom": 0.0, "contact_atoms": 66, "contact_atoms_over_3.6_angstrom_from_the_semiconductors": 40, "structure_from_the_learned_potential": {"lattice_angstrom": [[2.518, 3.561, 0.0], [-10.071, 7.121, 0.0], [4.168, -1.333, 29.479]], "species": ["Ni", "Ni", "V", "Ni", "V", "V", "Ni", "Ni", "Ni", "Ni", "Ni", "Ni", "V", "V", "V", "Ni", "Ni", "Ni", "C", "C", "C", "C", "C", "C", "C", "C", "C", "C", "C", "C", "C", "C", "C", "C", "C", "C", "C", "C", "C", "C", "C", "C", "C", "C", "C", "C", "C", "C", "C", "C", "C", "C", "C", "C", "C", "C", "C", "C", "C", "C", "C", "C", "C", "C", "C", "C", "C", "C", "C", "C", "C", "C", "C", "C", "C", "C", "C", "C", "C", "C", "C", "C", "C", "C", "C", "C", "C", "C", "C", "C", "C", "C", "C", "C", "C", "C", "C", "C", "C", "C", "C", "C", "C", "C", "C", "C", "C", "C", "C", "C", "C", "C", "C", "C", "C", "C", "C", "C", "C", "C", "C", "C", "C", "C", "C", "C", "C", "C", "C", "C", "C", "C", "C", "C", "C", "C", "C", "C", "C", "C", "C", "C", "C", "C", "C", "C", "C", "C", "C", "C", "C", "C", "C", "C", "C", "C", "C", "C", "C", "C", "C", "C", "C", "Ni", "Ni", "V", "V", "Ni", "V", "Ni", "Ni", "Ni", "Ni", "Ni", "Ni", "V", "V", "Ni", "V", "Ni", "Ni", "Ni", "Ni", "Ni", "Ni", "Ni", "Ni", "V", "V", "V", "Ni", "Ni", "Ni", "Ni", "Ni", "Ni", "Ni", "Ni", "Ni", "V", "V", "V", "Ni", "Ni", "Ni", "Ni", "Ni", "Ni", "Ni", "Ni", "Ni"], "cartesian_positions_angstrom": [[-1.638, 2.676, -11.119], [-3.307, 7.443, -11.07], [1.813, 3.91, -11.041], [-7.485, 8.648, -11.061], [-2.468, 5.064, -11.038], [-6.613, 6.297, -11.036], [-3.761, 3.306, -9.865], [0.548, 2.149, -9.852], [-5.348, 8.088, -9.867], [-4.542, 5.637, -9.852], [-8.704, 6.831, -9.834], [-0.366, 4.464, -9.8], [-1.736, 2.685, -8.713], [-3.382, 7.403, -8.585], [-7.528, 8.563, -8.569], [-6.434, 6.391, -8.521], [-2.489, 5.035, -8.453], [1.86, 3.965, -8.456], [0.146, 3.256, -8.34], [0.024, 2.634, -6.929], [-7.545, 6.174, -6.899], [-5.031, 6.194, -6.91], [-6.322, 8.973, -6.91], [-6.274, 5.328, -6.901], [-3.751, 5.41, -6.882], [-2.511, 2.624, -6.876], [-1.287, 5.429, -6.88], [-2.537, 6.259, -6.872], [-1.233, 1.772, -6.881], [-8.777, 8.91, -6.868], [-7.578, 9.795, -6.862], [-1.255, 4.449, -5.693], [0.007, 3.573, -5.679], [-5.04, 7.139, -5.682], [-3.771, 4.444, -5.68], [-7.541, 7.126, -5.679], [-8.798, 8.0, -5.673], [-2.506, 3.579, -5.67], [-6.296, 8.014, -5.69], [-3.785, 8.004, -5.659], [1.266, 4.443, -5.662], [0.007, 0.026, -5.649], [-5.038, 3.608, -5.649], [0.002, 2.664, -4.413], [-8.801, 8.896, -4.405], [-2.514, 2.675, -4.408], [-6.307, 5.344, -4.402], [-1.258, 5.351, -4.405], [-5.044, 6.227, -4.41], [-3.773, 5.35, -4.405], [-7.56, 6.228, -4.408], [-6.298, 8.896, -4.407], [-2.517, 6.239, -4.407], [-7.548, 9.793, -4.401], [-1.262, 1.783, -4.401], [-7.553, 7.121, -3.147], [-6.294, 8.011, -3.147], [-2.518, 7.121, -3.147], [-3.777, 4.451, -3.147], [-5.036, 7.121, -3.147], [-3.777, 8.011, -3.147], [-2.518, 3.561, -3.147], [-1.259, 4.451, -3.147], [-7.553, 10.682, -3.147], [-8.812, 8.011, -3.147], [0.0, 3.561, -3.147], [-1.259, 0.89, -3.147], [-6.294, 8.902, -1.888], [-7.553, 6.231, -1.888], [-3.777, 5.341, -1.888], [-2.518, 6.231, -1.888], [-6.294, 5.341, -1.888], [-5.036, 6.231, -1.888], [-1.259, 5.341, -1.888], [-2.518, 2.67, -1.888], [-8.812, 8.902, -1.888], [-7.553, 9.792, -1.888], [-1.259, 1.78, -1.888], [0.0, 2.67, -1.888], [-7.553, 7.121, -0.629], [-6.294, 8.011, -0.629], [-2.518, 7.121, -0.629], [-3.777, 4.451, -0.629], [-5.036, 7.121, -0.629], [-3.777, 8.011, -0.629], [-2.518, 3.561, -0.629], [-1.259, 4.451, -0.629], [-7.553, 10.682, -0.629], [-8.812, 8.011, -0.629], [0.0, 3.561, -0.629], [1.259, 4.451, -0.629], [-6.294, 8.902, 0.629], [-7.553, 6.231, 0.629], [-3.777, 5.341, 0.629], [-2.518, 6.231, 0.629], [-6.294, 5.341, 0.629], [-5.036, 6.231, 0.629], [-1.259, 5.341, 0.629], [-2.518, 2.67, 0.629], [-8.812, 8.902, 0.629], [-7.553, 9.792, 0.629], [-1.259, 1.78, 0.629], [0.0, 2.67, 0.629], [-7.553, 7.121, 1.888], [-6.294, 8.011, 1.888], [-2.518, 7.121, 1.888], [-3.777, 4.451, 1.888], [-5.036, 7.121, 1.888], [-3.777, 8.011, 1.888], [-2.518, 3.561, 1.888], [-1.259, 4.451, 1.888], [-7.553, 10.682, 1.888], [-8.812, 8.011, 1.888], [0.0, 3.561, 1.888], [1.259, 4.451, 1.888], [-6.294, 8.902, 3.147], [-7.553, 6.231, 3.147], [-3.777, 5.341, 3.147], [-2.518, 6.231, 3.147], [-6.294, 5.341, 3.147], [-5.036, 6.231, 3.147], [-1.259, 5.341, 3.147], [-2.518, 2.67, 3.147], [-8.812, 8.902, 3.147], [-7.553, 9.792, 3.147], [-1.259, 1.78, 3.147], [0.0, 2.67, 3.147], [-7.563, 7.114, 4.403], [-2.519, 3.564, 4.399], [-6.298, 7.997, 4.4], [-3.771, 8.01, 4.402], [-1.258, 4.452, 4.403], [1.266, 4.455, 4.41], [-3.776, 4.458, 4.413], [-8.818, 8.01, 4.41], [0.009, 3.564, 4.411], [-5.027, 7.119, 4.414], [-0.004, -0.001, 4.409], [-5.036, 3.567, 4.405], [-7.555, 6.19, 5.641], [-1.252, 1.793, 5.665], [-2.509, 2.654, 5.66], [-1.253, 5.37, 5.657], [-6.286, 5.354, 5.661], [-6.297, 8.904, 5.671], [-5.026, 6.224, 5.687], [-3.759, 5.361, 5.684], [-2.509, 6.244, 5.686], [0.007, 2.667, 5.698], [-7.552, 9.779, 5.673], [-8.806, 8.908, 5.699], [-2.479, 3.594, 6.853], [-7.539, 7.095, 6.862], [-6.328, 7.939, 6.871], [-1.285, 4.454, 6.872], [0.004, 0.016, 6.915], [-6.297, 4.476, 6.905], [-1.272, 0.896, 6.911], [-8.782, 7.925, 6.902], [-3.725, 4.408, 6.911], [-5.016, 3.635, 6.914], [-0.036, 3.624, 6.925], [-5.047, 7.164, 6.925], [-1.351, 2.602, 8.32], [-7.556, 8.625, 8.367], [-6.455, 6.273, 8.509], [-2.502, 4.925, 8.559], [-3.53, 7.141, 8.587], [1.662, 3.771, 8.775], [-3.748, 3.123, 9.786], [-8.736, 6.744, 9.82], [-5.412, 7.99, 9.844], [0.482, 1.957, 9.851], [-0.385, 4.367, 9.839], [-4.627, 5.419, 9.873], [-1.637, 2.569, 10.957], [-7.487, 8.51, 10.982], [-6.651, 6.159, 11.027], [-3.35, 7.245, 11.031], [-2.487, 4.904, 11.035], [1.734, 3.751, 11.13], [-5.399, 7.916, 12.289], [0.47, 1.968, 12.289], [-3.743, 3.135, 12.26], [-8.746, 6.72, 12.28], [-0.382, 4.337, 12.275], [-4.586, 5.502, 12.296], [1.723, 3.748, 13.534], [-2.479, 4.927, 13.498], [-6.666, 6.13, 13.506], [-7.505, 8.502, 13.493], [-1.638, 2.555, 13.478], [-3.32, 7.297, 13.509], [-8.762, 6.713, 14.735], [-0.379, 4.334, 14.721], [-4.575, 5.522, 14.736], [0.46, 1.961, 14.731], [-3.731, 3.15, 14.716], [-5.407, 7.905, 14.734], [-1.643, 2.553, 15.939], [-3.31, 7.306, 15.953], [-7.512, 8.489, 15.94], [1.718, 3.737, 15.966], [-2.47, 4.935, 15.952], [-6.667, 6.127, 15.973], [0.443, 1.957, 17.171], [-3.729, 3.165, 17.169], [-5.399, 7.905, 17.185], [-0.38, 4.329, 17.17], [-4.56, 5.526, 17.184], [-8.779, 6.696, 17.2]]}, "structure_relaxed_in_r2scan": {"lattice_angstrom": [[2.518, 3.561, 0.0], [-10.071, 7.121, 0.0], [4.115, -1.403, 29.459]], "species": ["Ni", "Ni", "V", "Ni", "V", "V", "Ni", "Ni", "Ni", "Ni", "Ni", "Ni", "V", "V", "V", "Ni", "Ni", "Ni", "C", "C", "C", "C", "C", "C", "C", "C", "C", "C", "C", "C", "C", "C", "C", "C", "C", "C", "C", "C", "C", "C", "C", "C", "C", "C", "C", "C", "C", "C", "C", "C", "C", "C", "C", "C", "C", "C", "C", "C", "C", "C", "C", "C", "C", "C", "C", "C", "C", "C", "C", "C", "C", "C", "C", "C", "C", "C", "C", "C", "C", "C", "C", "C", "C", "C", "C", "C", "C", "C", "C", "C", "C", "C", "C", "C", "C", "C", "C", "C", "C", "C", "C", "C", "C", "C", "C", "C", "C", "C", "C", "C", "C", "C", "C", "C", "C", "C", "C", "C", "C", "C", "C", "C", "C", "C", "C", "C", "C", "C", "C", "C", "C", "C", "C", "C", "C", "C", "C", "C", "C", "C", "C", "C", "C", "C", "C", "C", "C", "C", "C", "C", "C", "C", "C", "C", "C", "C", "C", "C", "C", "C", "C", "C", "C", "Ni", "Ni", "V", "V", "Ni", "V", "Ni", "Ni", "Ni", "Ni", "Ni", "Ni", "V", "V", "Ni", "V", "Ni", "Ni", "Ni", "Ni", "Ni", "Ni", "Ni", "Ni", "V", "V", "V", "Ni", "Ni", "Ni", "Ni", "Ni", "Ni", "Ni", "Ni", "Ni", "V", "V", "V", "Ni", "Ni", "Ni", "Ni", "Ni", "Ni", "Ni", "Ni", "Ni"], "cartesian_positions_angstrom": [[-1.586, 2.728, -11.115], [-3.252, 7.506, -11.068], [1.869, 3.974, -11.064], [-7.456, 8.706, -11.07], [-2.414, 5.12, -11.05], [-6.589, 6.344, -11.029], [-3.71, 3.364, -9.853], [0.567, 2.214, -9.862], [-5.304, 8.118, -9.84], [-4.495, 5.719, -9.836], [-8.665, 6.881, -9.823], [-0.33, 4.517, -9.804], [-1.714, 2.76, -8.672], [-3.27, 7.523, -8.61], [-7.486, 8.653, -8.572], [-6.451, 6.415, -8.52], [-2.477, 5.1, -8.483], [1.879, 4.02, -8.442], [0.197, 3.283, -8.341], [0.035, 2.638, -6.932], [-7.547, 6.175, -6.889], [-5.044, 6.174, -6.88], [-6.313, 8.965, -6.893], [-6.278, 5.328, -6.896], [-3.763, 5.404, -6.87], [-2.53, 2.603, -6.876], [-1.295, 5.4, -6.871], [-2.544, 6.246, -6.883], [-1.231, 1.756, -6.885], [-8.767, 8.914, -6.856], [-7.57, 9.813, -6.865], [-1.27, 4.431, -5.693], [0.003, 3.567, -5.682], [-5.052, 7.139, -5.692], [-3.77, 4.436, -5.689], [-7.542, 7.123, -5.681], [-8.792, 8.005, -5.662], [-2.518, 3.548, -5.675], [-6.307, 8.023, -5.679], [-3.786, 7.988, -5.659], [1.27, 4.438, -5.66], [0.015, 0.026, -5.65], [-5.035, 3.595, -5.659], [-0.003, 2.669, -4.413], [-8.808, 8.903, -4.399], [-2.527, 2.665, -4.402], [-6.301, 5.338, -4.408], [-1.271, 5.341, -4.41], [-5.046, 6.23, -4.413], [-3.78, 5.346, -4.411], [-7.55, 6.229, -4.406], [-6.295, 8.908, -4.401], [-2.524, 6.233, -4.411], [-7.553, 9.795, -4.401], [-1.266, 1.782, -4.404], [-7.553, 7.121, -3.147], [-6.294, 8.011, -3.147], [-2.518, 7.121, -3.147], [-3.777, 4.451, -3.147], [-5.036, 7.121, -3.147], [-3.777, 8.011, -3.147], [-2.518, 3.561, -3.147], [-1.259, 4.451, -3.147], [-7.553, 10.682, -3.147], [-8.812, 8.011, -3.147], [0.0, 3.561, -3.147], [-1.259, 0.89, -3.147], [-6.294, 8.902, -1.888], [-7.553, 6.231, -1.888], [-3.777, 5.341, -1.888], [-2.518, 6.231, -1.888], [-6.294, 5.341, -1.888], [-5.036, 6.231, -1.888], [-1.259, 5.341, -1.888], [-2.518, 2.67, -1.888], [-8.812, 8.902, -1.888], [-7.553, 9.792, -1.888], [-1.259, 1.78, -1.888], [0.0, 2.67, -1.888], [-7.553, 7.121, -0.629], [-6.294, 8.011, -0.629], [-2.518, 7.121, -0.629], [-3.777, 4.451, -0.629], [-5.036, 7.121, -0.629], [-3.777, 8.011, -0.629], [-2.518, 3.561, -0.629], [-1.259, 4.451, -0.629], [-7.553, 10.682, -0.629], [-8.812, 8.011, -0.629], [0.0, 3.561, -0.629], [1.259, 4.451, -0.629], [-6.294, 8.902, 0.629], [-7.553, 6.231, 0.629], [-3.777, 5.341, 0.629], [-2.518, 6.231, 0.629], [-6.294, 5.341, 0.629], [-5.036, 6.231, 0.629], [-1.259, 5.341, 0.629], [-2.518, 2.67, 0.629], [-8.812, 8.902, 0.629], [-7.553, 9.792, 0.629], [-1.259, 1.78, 0.629], [0.0, 2.67, 0.629], [-7.553, 7.121, 1.888], [-6.294, 8.011, 1.888], [-2.518, 7.121, 1.888], [-3.777, 4.451, 1.888], [-5.036, 7.121, 1.888], [-3.777, 8.011, 1.888], [-2.518, 3.561, 1.888], [-1.259, 4.451, 1.888], [-7.553, 10.682, 1.888], [-8.812, 8.011, 1.888], [0.0, 3.561, 1.888], [1.259, 4.451, 1.888], [-6.294, 8.902, 3.147], [-7.553, 6.231, 3.147], [-3.777, 5.341, 3.147], [-2.518, 6.231, 3.147], [-6.294, 5.341, 3.147], [-5.036, 6.231, 3.147], [-1.259, 5.341, 3.147], [-2.518, 2.67, 3.147], [-8.812, 8.902, 3.147], [-7.553, 9.792, 3.147], [-1.259, 1.78, 3.147], [0.0, 2.67, 3.147], [-7.554, 7.117, 4.408], [-2.517, 3.558, 4.403], [-6.296, 8.004, 4.405], [-3.775, 8.01, 4.405], [-1.263, 4.451, 4.399], [1.258, 4.448, 4.409], [-3.771, 4.454, 4.407], [-8.811, 8.008, 4.411], [-0.0, 3.559, 4.413], [-5.032, 7.121, 4.411], [-0.003, 0.002, 4.407], [-5.035, 3.571, 4.405], [-7.548, 6.197, 5.647], [-1.256, 1.78, 5.668], [-2.515, 2.649, 5.657], [-1.263, 5.364, 5.655], [-6.28, 5.357, 5.662], [-6.295, 8.915, 5.677], [-5.023, 6.225, 5.692], [-3.757, 5.347, 5.68], [-2.512, 6.24, 5.68], [-0.002, 2.664, 5.701], [-7.554, 9.788, 5.678], [-8.809, 8.908, 5.7], [-2.486, 3.567, 6.859], [-7.526, 7.116, 6.869], [-6.306, 7.952, 6.863], [-1.286, 4.447, 6.852], [0.011, 0.015, 6.907], [-6.305, 4.467, 6.898], [-1.296, 0.896, 6.922], [-8.78, 7.936, 6.895], [-3.744, 4.408, 6.897], [-5.026, 3.623, 6.902], [-0.05, 3.606, 6.925], [-5.039, 7.162, 6.902], [-1.399, 2.548, 8.323], [-7.562, 8.638, 8.353], [-6.571, 6.16, 8.525], [-2.497, 4.885, 8.505], [-3.507, 7.162, 8.599], [1.693, 3.761, 8.754], [-3.756, 3.111, 9.752], [-8.745, 6.735, 9.806], [-5.462, 7.944, 9.792], [0.487, 1.954, 9.828], [-0.38, 4.353, 9.82], [-4.629, 5.427, 9.842], [-1.648, 2.566, 10.954], [-7.506, 8.508, 10.992], [-6.668, 6.126, 11.011], [-3.36, 7.249, 10.996], [-2.511, 4.894, 11.022], [1.714, 3.741, 11.108], [-5.412, 7.89, 12.246], [0.45, 1.962, 12.267], [-3.758, 3.126, 12.227], [-8.76, 6.709, 12.257], [-0.397, 4.335, 12.251], [-4.6, 5.491, 12.264], [1.71, 3.736, 13.512], [-2.49, 4.909, 13.473], [-6.68, 6.108, 13.476], [-7.518, 8.491, 13.471], [-1.649, 2.548, 13.464], [-3.33, 7.277, 13.49], [-8.777, 6.703, 14.717], [-0.388, 4.324, 14.71], [-4.588, 5.504, 14.716], [0.448, 1.95, 14.71], [-3.744, 3.136, 14.697], [-5.423, 7.892, 14.7], [-1.654, 2.547, 15.924], [-3.32, 7.288, 15.93], [-7.526, 8.473, 15.924], [1.709, 3.722, 15.95], [-2.482, 4.923, 15.934], [-6.678, 6.11, 15.943], [0.434, 1.942, 17.158], [-3.744, 3.151, 17.166], [-5.416, 7.895, 17.157], [-0.389, 4.325, 17.168], [-4.575, 5.513, 17.169], [-8.791, 6.678, 17.18]]}}, {"contact_face": "(101)", "contact_strains_percent": [2.0, -4.9], "area_angstrom2": 53.8, "formula": "C144Ni42V16", "electron_barrier_eV": 4.25, "hole_barrier_eV": 1.04, "interface_energy_J_per_m2": 3.97, "k_mesh": [4, 4, 1], "largest_force_eV_per_angstrom": 0.286, "relaxation_settled": true, "thickest_mixed_layer_angstrom": 0.0, "contact_atoms": 58, "contact_atoms_over_3.6_angstrom_from_the_semiconductors": 34, "structure_from_the_learned_potential": {"lattice_angstrom": [[0.0, 7.121, 0.0], [-7.553, 0.0, 0.0], [3.317, -3.552, 27.301]], "species": ["Ni", "Ni", "Ni", "Ni", "Ni", "Ni", "Ni", "Ni", "Ni", "Ni", "Ni", "Ni", "V", "V", "V", "V", "Ni", "Ni", "Ni", "C", "C", "C", "C", "C", "C", "C", "C", "C", "C", "C", "C", "C", "C", "C", "C", "C", "C", "C", "C", "C", "C", "C", "C", "C", "C", "C", "C", "C", "C", "C", "C", "C", "C", "C", "C", "C", "C", "C", "C", "C", "C", "C", "C", "C", "C", "C", "C", "C", "C", "C", "C", "C", "C", "C", "C", "C", "C", "C", "C", "C", "C", "C", "C", "C", "C", "C", "C", "C", "C", "C", "C", "C", "C", "C", "C", "C", "C", "C", "C", "C", "C", "C", "C", "C", "C", "C", "C", "C", "C", "C", "C", "C", "C", "C", "C", "C", "C", "C", "C", "C", "C", "C", "C", "C", "C", "C", "C", "C", "C", "C", "C", "C", "C", "C", "C", "C", "C", "C", "C", "C", "C", "C", "C", "C", "C", "C", "C", "C", "C", "C", "C", "C", "C", "C", "C", "C", "C", "C", "C", "C", "C", "C", "C", "Ni", "Ni", "Ni", "V", "V", "V", "V", "Ni", "Ni", "Ni", "Ni", "Ni", "Ni", "Ni", "Ni", "Ni", "Ni", "Ni", "Ni", "V", "V", "V", "V", "Ni", "Ni", "Ni", "Ni", "Ni", "Ni", "Ni", "Ni", "Ni", "Ni", "Ni", "Ni", "V", "V", "V", "V"], "cartesian_positions_angstrom": [[-4.668, 6.144, -11.314], [-4.704, 2.594, -11.295], [-0.898, 0.835, -11.233], [-0.9, 4.338, -11.22], [-6.983, 6.158, -10.611], [-3.189, 0.794, -10.504], [-3.209, 4.374, -10.489], [-6.953, 2.597, -10.38], [-5.459, 0.792, -9.836], [-5.491, 4.395, -9.772], [-1.747, 2.563, -9.744], [-1.62, 6.121, -9.703], [-3.924, 6.142, -8.852], [-4.174, 2.582, -8.807], [-0.1, 4.188, -8.649], [-7.541, 1.222, -8.571], [-6.323, 6.254, -8.448], [-2.445, 0.729, -8.233], [-2.469, 4.21, -8.224], [-0.01, 2.678, -6.958], [-5.022, 2.605, -6.944], [-6.315, 1.81, -6.934], [-1.268, 5.352, -6.926], [-2.511, 6.26, -6.906], [-5.043, 6.154, -6.903], [-1.273, 1.809, -6.899], [-3.741, 5.372, -6.896], [-2.518, 2.699, -6.887], [-3.736, 1.807, -6.88], [0.007, 6.18, -6.888], [-6.324, 5.338, -6.825], [-5.032, 3.545, -5.696], [-5.027, 0.005, -5.698], [-6.295, 0.879, -5.689], [-0.004, 0.009, -5.673], [-6.297, 4.407, -5.668], [-3.778, 4.441, -5.667], [-3.766, 0.873, -5.664], [-0.01, 3.558, -5.676], [-1.261, 4.453, -5.655], [-1.256, 0.892, -5.658], [-2.508, 0.01, -5.645], [-2.517, 3.583, -5.639], [-6.29, 1.777, -4.415], [-5.031, 2.661, -4.411], [-5.033, 6.231, -4.41], [0.004, 2.663, -4.411], [-7.562, 6.227, -4.401], [-3.773, 5.346, -4.406], [-6.294, 5.346, -4.401], [-2.512, 6.233, -4.398], [-3.774, 1.78, -4.405], [-1.262, 5.337, -4.401], [-1.254, 1.78, -4.402], [-2.515, 2.669, -4.399], [0.0, 0.0, -3.147], [-1.259, 4.451, -3.147], [0.0, 3.561, -3.147], [-1.259, 0.89, -3.147], [-5.036, 0.0, -3.147], [-6.294, 4.451, -3.147], [-5.036, 3.561, -3.147], [-6.294, 0.89, -3.147], [-2.518, 0.0, -3.147], [-3.777, 4.451, -3.147], [-2.518, 3.561, -3.147], [-3.777, 0.89, -3.147], [-6.294, 1.78, -1.888], [0.0, 6.231, -1.888], [-6.294, 5.341, -1.888], [0.0, 2.67, -1.888], [-3.777, 1.78, -1.888], [-5.036, 6.231, -1.888], [-3.777, 5.341, -1.888], [-5.036, 2.67, -1.888], [-1.259, 1.78, -1.888], [-2.518, 6.231, -1.888], [-1.259, 5.341, -1.888], [-2.518, 2.67, -1.888], [-5.036, 3.561, -0.629], [-6.294, 0.89, -0.629], [-5.036, 0.0, -0.629], [-6.294, 4.451, -0.629], [-2.518, 3.561, -0.629], [-3.777, 0.89, -0.629], [-2.518, 0.0, -0.629], [-3.777, 4.451, -0.629], [0.0, 3.561, -0.629], [-1.259, 0.89, -0.629], [0.0, 0.0, -0.629], [-1.259, 4.451, -0.629], [-3.777, 5.341, 0.629], [-5.036, 2.67, 0.629], [-3.777, 1.78, 0.629], [-5.036, 6.231, 0.629], [-1.259, 5.341, 0.629], [-2.518, 2.67, 0.629], [-1.259, 1.78, 0.629], [-2.518, 6.231, 0.629], [-6.294, 5.341, 0.629], [-7.553, 2.67, 0.629], [-6.294, 1.78, 0.629], [-7.553, 6.231, 0.629], [-2.518, 0.0, 1.888], [-3.777, 4.451, 1.888], [-2.518, 3.561, 1.888], [-3.777, 0.89, 1.888], [0.0, 0.0, 1.888], [-1.259, 4.451, 1.888], [0.0, 3.561, 1.888], [-1.259, 0.89, 1.888], [-5.036, 0.0, 1.888], [-6.294, 4.451, 1.888], [-5.036, 3.561, 1.888], [-6.294, 0.89, 1.888], [-1.259, 1.78, 3.147], [-2.518, 6.231, 3.147], [-1.259, 5.341, 3.147], [-2.518, 2.67, 3.147], [-6.294, 1.78, 3.147], [-7.553, 6.231, 3.147], [-6.294, 5.341, 3.147], [-7.553, 2.67, 3.147], [-3.777, 1.78, 3.147], [-5.036, 6.231, 3.147], [-3.777, 5.341, 3.147], [-5.036, 2.67, 3.147], [-2.509, 3.56, 4.402], [-5.048, -0.011, 4.412], [-2.519, 0.005, 4.401], [-1.247, 4.449, 4.394], [-1.255, 0.89, 4.405], [0.01, 3.553, 4.408], [-3.785, 0.883, 4.403], [-5.025, 3.56, 4.414], [-7.541, 0.003, 4.409], [-3.762, 4.448, 4.412], [-6.291, 0.9, 4.418], [-6.29, 4.441, 4.41], [-1.252, 5.353, 5.642], [-1.26, 1.803, 5.648], [-2.501, 6.236, 5.657], [-2.518, 2.673, 5.657], [-0.002, 2.662, 5.678], [-5.032, 6.176, 5.683], [-3.765, 1.788, 5.676], [-3.755, 5.343, 5.675], [-7.552, 6.223, 5.672], [-5.022, 2.666, 5.693], [-6.295, 1.795, 5.704], [-6.303, 5.322, 5.694], [-4.998, 0.001, 6.826], [-3.776, 0.84, 6.89], [-0.029, 3.598, 6.889], [-1.255, 4.478, 6.897], [-6.28, 0.817, 6.905], [-0.028, 0.037, 6.897], [-2.501, 3.588, 6.899], [-1.259, 0.924, 6.909], [-2.503, 0.017, 6.925], [-5.007, 3.592, 6.938], [-6.296, 4.39, 6.951], [-3.761, 4.458, 6.958], [-1.303, 5.997, 8.226], [-1.317, 2.515, 8.238], [-5.0, 0.918, 8.448], [-3.779, 3.009, 8.578], [-3.67, 5.97, 8.645], [-7.148, 4.377, 8.813], [-7.396, 0.804, 8.856], [-2.154, 0.789, 9.704], [-2.025, 4.35, 9.746], [-5.83, 6.187, 9.785], [-5.868, 2.581, 9.829], [-4.374, 4.388, 10.386], [-0.564, 6.162, 10.485], [-0.581, 2.582, 10.51], [-4.341, 0.823, 10.613], [-2.869, 6.126, 11.227], [-2.875, 2.623, 11.237], [-6.62, 4.386, 11.3], [-6.656, 0.81, 11.319], [-1.351, 4.369, 12.078], [-5.121, 6.178, 12.1], [-1.375, 0.815, 12.012], [-5.124, 2.587, 12.089], [-7.384, 2.594, 12.882], [-3.638, 4.383, 12.824], [-7.396, 6.157, 12.868], [-3.604, 0.81, 12.89], [-5.886, 4.386, 13.688], [-2.118, 6.15, 13.616], [-5.885, 0.807, 13.688], [-2.123, 2.602, 13.614], [-0.613, 4.373, 14.436], [-4.369, 6.159, 14.48], [-0.618, 0.815, 14.422], [-4.402, 2.596, 14.418], [-2.889, 4.368, 15.192], [-6.658, 6.152, 15.228], [-2.882, 0.836, 15.231], [-6.633, 2.594, 15.291]]}, "structure_relaxed_in_r2scan": {"lattice_angstrom": [[0.0, 7.121, 0.0], [-7.553, 0.0, 0.0], [3.311, -3.549, 27.346]], "species": ["Ni", "Ni", "Ni", "Ni", "Ni", "Ni", "Ni", "Ni", "Ni", "Ni", "Ni", "Ni", "V", "V", "V", "V", "Ni", "Ni", "Ni", "C", "C", "C", "C", "C", "C", "C", "C", "C", "C", "C", "C", "C", "C", "C", "C", "C", "C", "C", "C", "C", "C", "C", "C", "C", "C", "C", "C", "C", "C", "C", "C", "C", "C", "C", "C", "C", "C", "C", "C", "C", "C", "C", "C", "C", "C", "C", "C", "C", "C", "C", "C", "C", "C", "C", "C", "C", "C", "C", "C", "C", "C", "C", "C", "C", "C", "C", "C", "C", "C", "C", "C", "C", "C", "C", "C", "C", "C", "C", "C", "C", "C", "C", "C", "C", "C", "C", "C", "C", "C", "C", "C", "C", "C", "C", "C", "C", "C", "C", "C", "C", "C", "C", "C", "C", "C", "C", "C", "C", "C", "C", "C", "C", "C", "C", "C", "C", "C", "C", "C", "C", "C", "C", "C", "C", "C", "C", "C", "C", "C", "C", "C", "C", "C", "C", "C", "C", "C", "C", "C", "C", "C", "C", "C", "Ni", "Ni", "Ni", "V", "V", "V", "V", "Ni", "Ni", "Ni", "Ni", "Ni", "Ni", "Ni", "Ni", "Ni", "Ni", "Ni", "Ni", "V", "V", "V", "V", "Ni", "Ni", "Ni", "Ni", "Ni", "Ni", "Ni", "Ni", "Ni", "Ni", "Ni", "Ni", "V", "V", "V", "V"], "cartesian_positions_angstrom": [[-4.683, 6.14, -11.316], [-4.736, 2.592, -11.324], [-0.92, 0.832, -11.224], [-0.925, 4.336, -11.236], [-7.008, 6.158, -10.626], [-3.215, 0.795, -10.54], [-3.226, 4.37, -10.522], [-6.975, 2.584, -10.395], [-5.489, 0.798, -9.828], [-5.526, 4.4, -9.785], [-1.779, 2.568, -9.742], [-1.653, 6.123, -9.697], [-3.956, 6.154, -8.833], [-4.242, 2.622, -8.814], [-0.177, 4.184, -8.683], [-7.579, 1.213, -8.536], [-6.35, 6.212, -8.452], [-2.509, 0.74, -8.247], [-2.539, 4.201, -8.233], [-0.015, 2.682, -6.976], [-5.03, 2.601, -6.942], [-6.315, 1.814, -6.931], [-1.258, 5.355, -6.912], [-2.509, 6.25, -6.901], [-5.046, 6.164, -6.885], [-1.288, 1.811, -6.891], [-3.737, 5.36, -6.895], [-2.526, 2.695, -6.882], [-3.73, 1.792, -6.884], [0.004, 6.186, -6.867], [-6.312, 5.366, -6.796], [-5.021, 3.541, -5.698], [-5.029, 0.011, -5.703], [-6.3, 0.898, -5.692], [-0.006, 0.028, -5.674], [-6.293, 4.392, -5.682], [-3.77, 4.442, -5.67], [-3.768, 0.88, -5.668], [-0.014, 3.556, -5.678], [-1.26, 4.46, -5.656], [-1.261, 0.904, -5.655], [-2.509, 0.012, -5.651], [-2.509, 3.58, -5.643], [-6.291, 1.784, -4.411], [-5.029, 2.664, -4.413], [-5.037, 6.23, -4.417], [-0.002, 2.666, -4.41], [-7.552, 6.233, -4.41], [-3.779, 5.347, -4.407], [-6.294, 5.339, -4.409], [-2.512, 6.229, -4.401], [-3.774, 1.783, -4.402], [-1.251, 5.346, -4.398], [-1.257, 1.785, -4.396], [-2.516, 2.673, -4.395], [0.0, 0.0, -3.147], [-1.259, 4.451, -3.147], [0.0, 3.561, -3.147], [-1.259, 0.89, -3.147], [-5.036, 0.0, -3.147], [-6.294, 4.451, -3.147], [-5.036, 3.561, -3.147], [-6.294, 0.89, -3.147], [-2.518, 0.0, -3.147], [-3.777, 4.451, -3.147], [-2.518, 3.561, -3.147], [-3.777, 0.89, -3.147], [-6.294, 1.78, -1.888], [0.0, 6.231, -1.888], [-6.294, 5.341, -1.888], [0.0, 2.67, -1.888], [-3.777, 1.78, -1.888], [-5.036, 6.231, -1.888], [-3.777, 5.341, -1.888], [-5.036, 2.67, -1.888], [-1.259, 1.78, -1.888], [-2.518, 6.231, -1.888], [-1.259, 5.341, -1.888], [-2.518, 2.67, -1.888], [-5.036, 3.561, -0.629], [-6.294, 0.89, -0.629], [-5.036, 0.0, -0.629], [-6.294, 4.451, -0.629], [-2.518, 3.561, -0.629], [-3.777, 0.89, -0.629], [-2.518, 0.0, -0.629], [-3.777, 4.451, -0.629], [0.0, 3.561, -0.629], [-1.259, 0.89, -0.629], [0.0, 0.0, -0.629], [-1.259, 4.451, -0.629], [-3.777, 5.341, 0.629], [-5.036, 2.67, 0.629], [-3.777, 1.78, 0.629], [-5.036, 6.231, 0.629], [-1.259, 5.341, 0.629], [-2.518, 2.67, 0.629], [-1.259, 1.78, 0.629], [-2.518, 6.231, 0.629], [-6.294, 5.341, 0.629], [-7.553, 2.67, 0.629], [-6.294, 1.78, 0.629], [-7.553, 6.231, 0.629], [-2.518, 0.0, 1.888], [-3.777, 4.451, 1.888], [-2.518, 3.561, 1.888], [-3.777, 0.89, 1.888], [0.0, 0.0, 1.888], [-1.259, 4.451, 1.888], [0.0, 3.561, 1.888], [-1.259, 0.89, 1.888], [-5.036, 0.0, 1.888], [-6.294, 4.451, 1.888], [-5.036, 3.561, 1.888], [-6.294, 0.89, 1.888], [-1.259, 1.78, 3.147], [-2.518, 6.231, 3.147], [-1.259, 5.341, 3.147], [-2.518, 2.67, 3.147], [-6.294, 1.78, 3.147], [-7.553, 6.231, 3.147], [-6.294, 5.341, 3.147], [-7.553, 2.67, 3.147], [-3.777, 1.78, 3.147], [-5.036, 6.231, 3.147], [-3.777, 5.341, 3.147], [-5.036, 2.67, 3.147], [-2.515, 3.568, 4.393], [-5.033, 0.0, 4.406], [-2.522, 0.003, 4.401], [-1.254, 4.454, 4.398], [-1.26, 0.89, 4.406], [0.004, 3.562, 4.402], [-3.774, 0.893, 4.409], [-5.035, 3.562, 4.414], [-7.547, 0.002, 4.409], [-3.772, 4.446, 4.409], [-6.291, 0.891, 4.417], [-6.296, 4.446, 4.416], [-1.264, 5.363, 5.643], [-1.257, 1.799, 5.653], [-2.516, 6.238, 5.66], [-2.507, 2.686, 5.652], [-0.0, 2.666, 5.671], [-5.038, 6.176, 5.68], [-3.764, 1.813, 5.672], [-3.765, 5.339, 5.675], [-7.557, 6.223, 5.673], [-5.025, 2.678, 5.698], [-6.296, 1.794, 5.702], [-6.307, 5.323, 5.702], [-5.018, 0.029, 6.795], [-3.782, 0.85, 6.867], [-0.046, 3.577, 6.886], [-1.253, 4.478, 6.881], [-6.284, 0.826, 6.885], [-0.041, 0.024, 6.894], [-2.49, 3.592, 6.889], [-1.27, 0.914, 6.9], [-2.52, 0.017, 6.912], [-5.016, 3.598, 6.932], [-6.299, 4.385, 6.946], [-3.763, 4.464, 6.975], [-1.248, 5.989, 8.231], [-1.267, 2.526, 8.248], [-4.986, 0.874, 8.451], [-3.748, 2.997, 8.541], [-3.609, 5.966, 8.681], [-7.095, 4.416, 8.812], [-7.381, 0.816, 8.835], [-2.13, 0.792, 9.696], [-1.999, 4.354, 9.743], [-5.804, 6.187, 9.801], [-5.852, 2.59, 9.81], [-4.359, 4.367, 10.394], [-0.558, 6.162, 10.515], [-0.565, 2.583, 10.546], [-4.326, 0.831, 10.626], [-2.86, 6.125, 11.224], [-2.857, 2.624, 11.233], [-6.6, 4.383, 11.324], [-6.649, 0.809, 11.312], [-1.343, 4.363, 12.094], [-5.103, 6.179, 12.119], [-1.361, 0.81, 12.03], [-5.115, 2.577, 12.098], [-7.379, 2.592, 12.906], [-3.642, 4.373, 12.837], [-7.39, 6.156, 12.88], [-3.598, 0.815, 12.898], [-5.893, 4.391, 13.723], [-2.13, 6.146, 13.625], [-5.891, 0.799, 13.7], [-2.132, 2.602, 13.641], [-0.637, 4.379, 14.455], [-4.382, 6.159, 14.508], [-0.64, 0.811, 14.449], [-4.425, 2.594, 14.447], [-2.919, 4.358, 15.22], [-6.682, 6.143, 15.257], [-2.909, 0.838, 15.255], [-6.661, 2.593, 15.313]]}}], "notes_on_the_results": {"notes": ["the search could add or remove atoms at the chemical potentials given, as if from a reservoir, and the interface energy includes what that gained; had the two crystals been their only source, with pure elements left over, the same cells would give 4.15 J/m², or less if those elements reacted in turn"]}, "run_times": ["structure search with the learned potential PET-MAD, 4 runs (140 to 211 atoms): 901 to 1,937 s each on 16 vCPUs (AMD EPYC).", "r²SCAN relaxation in our DFT code, 4 runs (140 to 211 atoms): 882 to 1,651 s each on 16 vCPUs (Intel Xeon).", "r²SCAN single point in our DFT code (174 atoms): 1,070 s on 16 vCPUs (AMD EPYC).", "r²SCAN single point in our DFT code, 3 runs (140 to 211 atoms): 142 to 170 s each on 16 vCPUs (AMD EPYC, Intel Xeon)."]}